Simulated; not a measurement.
{"formula": "SrRuF6", "space_group": "R-3m", "property": "magnetic ground state among collinear orders", "method": {"name": "r²SCAN", "program": "dft", "known_error": "On insulators without a U in our tests, it told rightly whether a magnet has a net moment or is an antiferromagnet in 124 of 135, missed measured ordered moments by 0.4 μB on average, and gave an order to 9 of 22 that really have none. Its competing phases and elements may have used any of our builds. Put on one zero, their energies agreed within 0.13 meV per atom in nine of ten, but about one magnetic run in fifty ended in another state."}, "notes": ["The moments are spins alone, and a site's is that within a sphere whose radius is about 0.4 of its atom's shortest bond. That holds only a third to three quarters of a 4d or 5d ion's spin."], "caution": "Some of these results are doubtful; see the notes after them.", "values": {"magnetic_order": "antiferromagnetic", "kind_of_order_is_decided_in_this_method": true, "net_moment_μB_per_formula_unit": 0.0, "site_moments_μB": {"Ru": [1.18, -1.18], "F": [0.07, -0.07, 0.04, -0.04]}, "list_of_orders": [{"order": "spins opposed in 1/3 of the Ru–Ru pairs at 4.79 Å", "energy_meV_per_magnetic_atom": -0.1}, {"order": "spins opposed in half of the Ru–Ru pairs at 4.79 Å", "energy_meV_per_magnetic_atom": -0.1}, {"order": "the ground state's order (spins opposed in 2/3 of the Ru–Ru pairs at 4.79 Å)", "energy_meV_per_magnetic_atom": -0.1}, {"order": "parallel spins", "energy_meV_per_magnetic_atom": 0}, {"order": "spins opposed in all of the Ru–Ru pairs at 4.79 Å", "energy_meV_per_magnetic_atom": 0.1}]}, "structure": {"cell": {"a": 7.235, "c": 7.005}, "sites": [["Sr", "3a", 0, 0, 0], ["Ru", "3b", 0, 0, 0.5], ["F", "18h", 0.1209, 0.8791, 0.6683]], "relaxed_in": "r²SCAN", "starting_structure": "a calculated one from the Alexandria database"}, "ground_state": {"method": "r²SCAN", "program": "dft", "energy_above_hull_meV_per_atom": 0}, "notes_on_the_results": {"notes": ["By their coarse meshes of k-points, the list's energies can be several meV off.", "Spins are opposed in 2/3 of the Ru–Ru pairs at 4.79 Å and in 2/3 at 6.27 Å. The spins form alternating (110) layers, 3.6 Å apart.", "This is the lowest state found from six collinear starts. The list's distances and energies, per Ru, are from rougher runs with fewer k-points, on the structure to which parallel spins first relaxed. With the two compared states relaxed and with the full k-points, this state lies 1.5 meV per Ru below parallel spins. The list leaves out the state without moments, which lies at +993.", "Parallel spins gain 15.6 meV per Ru by a distortion that changes the crystal's symmetry, to which an opposed order led, and the comparison allows for that.", "In its magnetic order, a distortion strains the crystal by up to 2.2% and shifts atoms by up to 0.03 Å, which is averaged out in the structure that is given. Before that averaging, Ru has 6 F (4 at 1.91 and 2 at 1.94 Å).", "Without a U, the gap in r²SCAN of a compound with moments on an open d shell can be several times too narrow.", "The ground state leaves out spin–orbit coupling, which is strong on Ru, and can change or remove the moments, and with them the order and any gap."]}}